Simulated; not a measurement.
{"formula": "Sc(BH4)3", "space_group": "Fm-3c", "property": "Bader charges", "method": {"name": "r²SCAN, with Bader's analysis of the density", "program": "our DFT code", "known_error": "In our tests on over 100 crystals, our DFT code's and VASP's mean charges of an element differed by 0.01 e in the median, and by about 0.3 e at most, in perchlorates, where our DFT code's match a calculation with all the electrons."}, "notes": ["A Bader charge is not an oxidation state: in a salt it's usually smaller, and in an alloy it also counts how the atoms share the space.", "Our own script averages the atoms' charges, and gives any maximum of the density on a bond between two like atoms of a non-metal or metalloid to those atoms.", "The remaining notes are on the crystal's structure and ground state.", "The gap in r²SCAN is typically 20 to 30% too narrow, by our tests."], "values": {"mean_charges_e": {"Sc": 2.0, "B": 1.81, "H": -0.62}, "mean_basin_volumes_Å3": {"Sc": 9.4, "B": 3.2, "H": 8.7}}, "structure": {"cell": {"a": 10.419}, "sites": [["Sc", "8b", 0, 0, 0], ["B", "24c", 0.25, 0, 0], ["H", "96i", 0, 0.0974, 0.1848]], "relaxed_in": "r²SCAN", "starting_structure": "a calculated one from the Alexandria database"}, "ground_state": {"method": "r²SCAN", "program": "our DFT code", "energy_above_hull_meV_per_atom": 0, "magnetic_order": "none"}, "notes_on_the_results": {"notes": ["The basins leave out 13% of the cell, where the density is under 0.001 electrons per bohr³."]}, "run_times": {"this_property": ["Our DFT code, r²SCAN single point with Bader charges (32 atoms, 5×5×5 k-mesh): 26 s on 4 vCPUs (Intel Xeon)."]}}